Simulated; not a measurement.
{"material": "amorphous Zr₆₇Sc₂₁Hf₁₂ oxynitride with 49% N", "nominal_atomic_percent": {"Hf": 4.76, "N": 29.57, "O": 30.78, "Sc": 8.33, "Zr": 26.57}, "how_its_cells_were_made": "The learned potential PET-MAD-S 1.6 cooled 6 melts of about 99 atoms (starting temperature 3900 to 4400 K) at 87 to 290 K/ps, with its pressure corrected to DFT's, to 45% of their starting temperature, and then to 300 K in a few ps. VASP, in r²SCAN+rVV10 without spin, then relaxed each glass's atoms and volume at 0 K. Springs kept the hot anions from pairing. So fast a quench leaves more disorder than a real glass has, and the composition may really crystallise or unmix.", "cell": "Number 3 of 6. One cell's values scatter about the glass's.", "atoms_in_the_cell": {"Hf": 5, "N": 30, "O": 31, "Sc": 8, "Zr": 27}, "structure": {"method": "A learned potential's quench, last relaxed in r²SCAN+rVV10 by our DFT code.", "cubic_cell_side_angstrom": 10.976, "positions_angstrom": {"Hf": [[9.03, 9.13, 3.36], [7.99, 4.37, 10.54], [10.64, 10.82, 6.61], [7.62, 4.76, 5.96], [9.84, 5.69, 7.82]], "N": [[1.94, 9.04, 3.63], [4.74, 3.11, 0.1], [1.76, 9.05, 0.5], [10.34, 10.15, 2.19], [0.54, 3.96, 4.22], [6.85, 2.97, 6.49], [9.97, 9.01, 8.07], [0.68, 5.84, 8.76], [10.29, 6.71, 6.0], [6.89, 9.35, 6.93], [2.45, 7.02, 6.39], [0.84, 1.73, 7.57], [2.05, 0.65, 10.11], [5.81, 0.6, 5.55], [4.85, 0.09, 0.19], [4.83, 6.29, 2.96], [4.12, 4.64, 7.2], [0.52, 1.08, 4.68], [7.85, 6.39, 7.33], [3.55, 5.41, 10.06], [10.04, 9.39, 5.23], [9.95, 7.24, 2.79], [4.47, 8.38, 5.08], [1.76, 10.01, 6.43], [4.46, 1.99, 7.98], [9.44, 3.98, 6.81], [9.12, 5.93, 9.86], [4.46, 8.19, 0.42], [7.54, 8.03, 1.86], [6.24, 5.45, 9.94]], "O": [[0.48, 6.69, 0.37], [9.68, 8.57, 10.75], [7.61, 8.05, 4.57], [2.12, 3.51, 1.96], [3.69, 4.24, 4.66], [7.09, 5.24, 1.48], [7.19, 0.61, 8.96], [4.75, 7.23, 7.81], [6.95, 3.07, 9.27], [5.33, 9.54, 2.82], [7.58, 10.87, 0.49], [9.2, 1.4, 6.02], [3.18, 1.4, 5.66], [4.03, 10.22, 8.28], [1.44, 3.28, 10.25], [6.7, 2.93, 3.67], [6.19, 5.91, 5.21], [10.15, 0.13, 10.61], [8.34, 5.09, 4.03], [2.38, 8.0, 9.07], [9.56, 4.69, 1.15], [1.2, 6.56, 3.97], [10.93, 1.88, 1.01], [2.12, 0.9, 2.33], [7.77, 2.52, 0.8], [9.61, 3.21, 9.53], [7.72, 10.71, 3.65], [2.53, 6.67, 1.96], [9.61, 0.67, 8.32], [9.29, 2.12, 3.13], [7.05, 8.72, 9.9]], "Sc": [[5.86, 0.08, 7.6], [0.0, 2.76, 5.93], [8.14, 3.64, 2.48], [0.07, 4.82, 10.59], [9.1, 0.82, 1.45], [2.36, 4.9, 3.32], [5.11, 5.23, 0.74], [0.23, 7.93, 9.53]], "Zr": [[0.85, 10.78, 0.97], [3.56, 8.67, 6.92], [2.85, 2.33, 0.44], [9.06, 6.98, 0.82], [3.43, 9.96, 10.31], [0.91, 8.12, 5.41], [8.62, 8.27, 6.49], [0.17, 1.72, 9.59], [7.54, 1.51, 4.72], [0.47, 2.32, 2.95], [2.79, 7.08, 10.97], [6.15, 9.64, 4.86], [6.82, 6.53, 3.23], [8.74, 10.02, 9.5], [2.69, 0.88, 7.64], [6.19, 9.33, 0.89], [0.83, 7.92, 2.2], [4.95, 3.93, 9.02], [2.17, 0.07, 4.39], [2.64, 5.94, 8.2], [8.41, 2.34, 7.89], [4.27, 6.01, 5.55], [6.53, 7.11, 8.77], [3.88, 8.16, 2.97], [6.3, 1.47, 10.7], [4.7, 2.75, 6.03], [10.35, 5.69, 4.26]]}}, "density": {"method": "The volume that VASP's r²SCAN+rVV10 gave after the learned potential's quench.", "known_error": "It was 4% from the measured density (root mean square) in 45 oxide glasses and dense films.", "g_per_cm3": 5.82}, "thermal_conductivity": {"method": "Calculated by the harmonic theory of Allen and Feldman, in r²SCAN+rVV10 without spin, by our plane-wave PAW DFT code. That relaxed the cell's atoms again at its volume, to 0.003 eV/Å, and found its force constants by perturbation theory, at 500 eV and Γ. They were interpolated to 4×4×4 wavevectors, with the long-ranged forces of the Born charges. A mode's diffusivity sums its couplings to the others by the heat flux, and we gave that sum's delta function a Gaussian's standard deviation of 1.1 meV, which is four spacings of the lower half of the modes. The modes have Bose–Einstein statistics, and the structure is frozen at every temperature. Anharmonicity, the long free paths of sound waves, any electrons' heat and a film's interfaces are left out.", "known_error": "It usually reads low, and it failed its check on films. For about 55 bulk oxide glasses at room temperature, it gave a median 0.8 of the measured value, and 0.65 to 1.1 for eight in ten. About a quarter of those were measured as diffusivities, which we multiplied by our own heat capacities. For 19 oxide and nitride films the median was 0.8 too, but that range was 0.5 to 1.6, and it predicted the changes between one laboratory's films no better than assuming none. In–Zn and In–Ga–Zn oxides read 0.45 to 0.75, and no oxide of Hf or Zr could be checked. Other temperatures are nearly unchecked, and the cold values can be much lower still, as Si₃N₄'s was at 100 K.", "cautions": ["Some of these results are doubtful; see the notes after them."], "at_300_k_w_per_m_k": 0.975, "along_x_y_and_z_at_300_k_w_per_m_k": [0.982, 0.985, 0.958], "by_temperature_w_per_m_k": {"100 K": 0.467, "150 K": 0.662, "200 K": 0.804, "250 K": 0.904, "300 K": 0.975, "400 K": 1.06, "500 K": 1.11, "600 K": 1.14}, "notes_on_the_results": {"cautions": ["In this cell, some interpolated modes away from Γ are imaginary, and are left out."]}}, "dielectric_response": {"method": "Perturbation theory in r²SCAN+rVV10 by our DFT code, on a shifted 2×2×2 mesh, with the ions' part from the harmonic modes at Γ. One soft mode can dominate that part in a cell.", "known_error": "These weren't themselves checked against measurements. In 356 oxide cells both constants were a median 2% above those of a method in VASP, whose static constant erred by about 25% against measured oxides. That one was 1.6 to 1.8 times too high for five of nine films with much La or Zr, and only 0.4 to 0.6 of the four highest measured constants, those of Nb₂O₅, SrTa₂O₆, LaLuO₃ and a bismuth borate.", "electronic_dielectric_constant": 6.43, "static_dielectric_constant": 43.5, "mean_born_charges_e": {"Hf": 4.88, "N": -3.47, "O": -2.77, "Sc": 3.9, "Zr": 4.98}}, "notes_on_the_results": {"remarks": ["2 of the 6 melts showed Bragg peaks at first, and ended amorphous only when cooled again, faster."]}, "run_times": ["r²SCAN+rVV10 relaxation, perturbation theory with a field and Allen–Feldman sums in our DFT code (101 atoms): 788 s on 16 vCPUs (AMD EPYC)."]}